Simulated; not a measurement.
{"formula": "TaW7", "space_group": "P4/mmm", "property": "dilute substitutional solute", "of": {"solute": "Mn"}, "method": {"name": "r²SCAN supercell, relaxed in a fixed cell and corrected for its strain", "program": "dft", "known_error": "In pure non-magnetic metals, plain r²SCAN missed 22 measured heats of solution by 0.13 eV on average and up to 0.5, 32 changes of volume by 0.6 Å³ and up to 3.8, with transition metals' the worst, and 18 bindings with a vacancy by 0.07 eV and up to 0.2, and all three heats at saturation were 0.3 to 0.7 eV too high; no compound was checked."}, "notes": ["One atom of Mn took the place of one of Ta or W in a supercell of 64 atoms that repeats every 11.0 Å, and the atoms were relaxed in the fixed cell. Each of five unlike sites was calculated.", "An element's sites are numbered in the order in which the structure lists them.", "The values leave out spin–orbit coupling."], "structure": {"cell": {"a": 4.498, "c": 6.374}, "sites": [["Ta", "1a", 0, 0, 0], ["W", "1b", 0, 0, 0.5], ["W", "1c", 0.5, 0.5, 0], ["W", "1d", 0.5, 0.5, 0.5], ["W", "4i", 0, 0.5, 0.2524]], "relaxed_in": "r²SCAN", "starting_structure": "a calculated one from the Open Quantum Materials Database"}, "values": {"replaces": "Ta", "heat_of_solution_from_its_element_eV": 0.82, "chemical_potential_of_the_replaced_atom_for_that_heat_from_its_element_eV": -0.45, "heat_of_solution_at_saturation_eV": 0.82, "change_of_volume_Å3_per_solute_atom": -3.9, "solute_moment_μB": 3.1}, "ground_state": {"method": "r²SCAN", "program": "dft", "energy_above_hull_meV_per_atom": 2, "magnetic_order": "none"}, "notes_on_the_results": {"notes": ["Its heat of solution on Ta is 0.82 eV, counted from antiferromagnetic δ-Mn (space group Im-3m, lower in r²SCAN than its usual form). That is for the growth of the host that favours the solute most, with a chemical potential, counted from the element at 0 K, of −0.45 eV for Ta, in equilibrium with elemental W and solid TaW₅ from Alexandria. The heat would be 0.91 eV on W4, 0.92 eV on W3, 1.06 eV on W2 and 1.09 eV on W1, in the growth that favours each. None of the compounds of Mn that were calculated would form first in that growth, so the heat at saturation is the same. The higher the heat at saturation, the less dissolves.", "With the Mn on Ta, relaxing moves the nearest atoms: 14 W by 0.02 Å inwards. The Mn stays on the site, and as nearest neighbours has 14 W at 2.75 to 3.17 Å. By the cell's stress and the host's bulk modulus, each atom of Mn would shrink the crystal by 3.9 Å³, or 24% of a mean atom's volume. The Mn has a moment of 3.13 μB. A real solute's may fluctuate or be screened, which this calculation can't show, and its size and heat depend on it. The cell has a net moment of 2.70 μB, along the solute's.", "On W4 the Mn would change the volume by −2.3 Å³, has a moment of 3.11 μB, and has 12 W at 2.74 to 3.22 Å and 2 Ta at 2.76 Å. On W3 it would change the volume by −2.3 Å³, has a moment of 3.08 μB, and has 14 W at 2.75 to 3.16 Å. On W2 it would change the volume by −2.2 Å³, has a moment of 3.15 μB, and has 10 W at 2.77 to 3.17 Å and 4 Ta at 3.15 Å. On W1 it would change the volume by −2.5 Å³, has a moment of 2.94 μB, and has 12 W at 2.74 to 3.16 Å and 2 Ta at 3.17 Å.", "No site between the atoms was calculated. Each cell was relaxed again after the Mn had been pushed 0.3 Å off its place, so that no symmetry could hold it. That gained no more than 0.02 eV. A lower form may still have been missed. Zero-point motion and the entropy of vibrations are left out."]}, "run_times": {"this_property": ["Choice of a supercell: 4 s on 16 vCPUs (AMD EPYC).", "r²SCAN single point (8 atoms, 1,536 k-points): 15 s on 4 vCPUs (AMD EPYC 9R45).", "r²SCAN single point, 2 runs (8 atoms, 1,536 k-points): 27 to 29 s each on 4 vCPUs.", "r²SCAN single point, 10 runs (64 atoms, spin-polarised): from 35 s (3×3×3 k-mesh) to 6.0 min (192 k-points) on 16 vCPUs, summing to 20 min.", "r²SCAN relaxation in a fixed cell, 20 runs (64 atoms, 3×3×3 k-mesh): from 23 s (4 steps) to 5.6 min (spin-polarised, 5 steps) on 16 vCPUs, summing to 36 min.", "Together these used 15 vCPU-hours.", "Its runs, timed or not, include those on the perfect crystal, but not any shared ones behind its elements' energies and its competing phases."]}}